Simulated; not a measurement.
{"formula": "Ag2InBSe4", "space_group": "I-4", "property": "shifts of the vibrations at Γ with pressure", "method": {"name": "harmonic modes at Γ, from force constants by perturbation theory in r²SCAN, in cells with 2% less and more volume, with the shape and atoms relaxed", "program": "The DFT code, with our own scripts for the modes and their slopes", "known_error": "In our tests on 14 insulators without moments, half of 62 measured slopes, all under 10 cm⁻¹ per GPa, were met within 0.4, and nine in ten within 1.1."}, "notes": ["A Grüneisen parameter is −d ln ν/d ln V, and a slope is that times the frequency over the bulk modulus, both at zero pressure and 0 K.", "Under 50 cm⁻¹ neither a Grüneisen parameter nor a slope counts as a value, since a small error in the forces can change them much.", "In our tests, two codes' Grüneisen parameters differed by up to 0.15 for lines above 170 cm⁻¹, and mostly by up to 0.4 for those from 90 to 150, and none under 90 was compared. For a line near 90 cm⁻¹ that pressure softens fast, they were −5.9 and −4.4.", "Polar modes are taken at their transverse frequencies.", "The remaining notes are on the crystal's structure and ground state.", "r²SCAN puts Cu's and Ag's filled d levels too high, so such a compound's gap is typically 0.6 to 1.1 eV too narrow, and can close."], "caution": "Some of these results are doubtful; see the notes after them.", "structure": {"cell": {"a": 5.929, "c": 10.691}, "sites": [["Ag", "2a", 0, 0, 0], ["Ag", "2c", 0, 0.5, 0.25], ["In", "2b", 0, 0, 0.5], ["B", "2d", 0, 0.5, 0.75], ["Se", "8g", 0.2073, 0.2938, 0.8573]], "relaxed_in": "r²SCAN", "starting_structure": "a calculated one, made by putting other elements into a structure from the Materials Project or the Crystallography Open Database and relaxing it with the learned potential PET-OMat"}, "values": {"highest_mode_slope_cm-1_per_GPa": 10.7, "highest_mode_gruneisen_parameter": 1.25, "least_gruneisen_parameter_of_modes_from_50_cm-1": 0.7, "modes": [{"frequency_cm-1": 19, "symmetry": "E", "allowed_in": "Raman and infrared", "gruneisen_parameter": null, "slope_cm-1_per_GPa": null, "kinetic_energy_and_motion": "Ag 63%, Se 30%"}, {"frequency_cm-1": 57, "symmetry": "B", "allowed_in": "Raman and infrared", "gruneisen_parameter": 1.2, "slope_cm-1_per_GPa": 1.1, "kinetic_energy_and_motion": "Ag 90%"}, {"frequency_cm-1": 61, "symmetry": "B", "allowed_in": "Raman and infrared", "gruneisen_parameter": 0.7, "slope_cm-1_per_GPa": 0.6, "kinetic_energy_and_motion": "Ag 48%, In 34%, Se 18%"}, {"frequency_cm-1": 84, "symmetry": "E", "allowed_in": "Raman and infrared", "gruneisen_parameter": 1.3, "slope_cm-1_per_GPa": 1.8, "kinetic_energy_and_motion": "Ag 52%, In 29%, Se 18%"}, {"frequency_cm-1": 125, "symmetry": "E", "allowed_in": "Raman and infrared", "gruneisen_parameter": 2.2, "slope_cm-1_per_GPa": 4.4, "kinetic_energy_and_motion": "Se 54%, Ag 32%; stretches Ag–Se"}, {"frequency_cm-1": 147, "symmetry": "B", "allowed_in": "Raman and infrared", "gruneisen_parameter": 1.8, "slope_cm-1_per_GPa": 4.2, "kinetic_energy_and_motion": "Se 53%, Ag 23%, In 23%; stretches Ag–Se"}, {"frequency_cm-1": 158, "symmetry": "A", "allowed_in": "Raman", "gruneisen_parameter": 1.3, "slope_cm-1_per_GPa": 3.4, "kinetic_energy_and_motion": "Se 100%; bends BSe₄ groups"}, {"frequency_cm-1": 166, "symmetry": "E", "allowed_in": "Raman and infrared", "gruneisen_parameter": 1.9, "slope_cm-1_per_GPa": 5.1, "kinetic_energy_and_motion": "Se 68%, Ag 19%; stretches Ag–Se"}, {"frequency_cm-1": 172, "symmetry": "A", "allowed_in": "Raman", "gruneisen_parameter": 1.38, "slope_cm-1_per_GPa": 3.8, "kinetic_energy_and_motion": "Se 100%; turns BSe₄ groups"}, {"frequency_cm-1": 185, "symmetry": "B", "allowed_in": "Raman and infrared", "gruneisen_parameter": 0.92, "slope_cm-1_per_GPa": 2.7, "kinetic_energy_and_motion": "Se 92%; bends BSe₄ groups"}, {"frequency_cm-1": 220, "symmetry": "E", "allowed_in": "Raman and infrared", "gruneisen_parameter": 1.36, "slope_cm-1_per_GPa": 4.8, "kinetic_energy_and_motion": "Se 76%, In 23%; bends BSe₄ groups"}, {"frequency_cm-1": 225, "symmetry": "B", "allowed_in": "Raman and infrared", "gruneisen_parameter": 1.48, "slope_cm-1_per_GPa": 5.4, "kinetic_energy_and_motion": "Se 76%, In 22%; bends BSe₄ groups"}, {"frequency_cm-1": 229, "symmetry": "A", "allowed_in": "Raman", "gruneisen_parameter": 1.21, "slope_cm-1_per_GPa": 4.5, "kinetic_energy_and_motion": "Se 100%; stretches B–Se symmetrically"}, {"frequency_cm-1": 511, "symmetry": "B", "allowed_in": "Raman and infrared", "gruneisen_parameter": 1.17, "slope_cm-1_per_GPa": 9.6, "kinetic_energy_and_motion": "B 95%; stretches B–Se antisymmetrically"}, {"frequency_cm-1": 530, "symmetry": "E", "allowed_in": "Raman and infrared", "gruneisen_parameter": 1.25, "slope_cm-1_per_GPa": 10.7, "kinetic_energy_and_motion": "B 94%; stretches B–Se antisymmetrically"}], "bulk_modulus_GPa": 62, "percent_change_of_axes_for_1_percent_of_volume": {"a": 0.3, "c": 0.4}}, "ground_state": {"method": "r²SCAN", "program": "dft", "energy_above_hull_meV_per_atom": 32, "magnetic_order": "none"}, "notes_on_the_results": {"notes": ["The lowest frequency is too near zero to tell whether the crystal would distort, since for such a vibration a real one under 20 cm⁻¹ can't be told from an imaginary one.", "A separate calculation of its harmonic spectrum, by frozen waves, found no imaginary mode at its own wavevectors."]}, "run_times": {"this_property": ["r²SCAN relaxation in a fixed cell, 7 runs (8 atoms, 200 k-points): from 6 s (1 step) to 13 s (3 steps) on 16 vCPUs (AMD EPYC), summing to 69 s.", "r²SCAN DFPT Γ-point phonons with their ground state, 4 runs (8 atoms): from 35 s (128 k-points) to 1.9 min (576 k-points) on 16 vCPUs (AMD EPYC), summing to 5.7 min.", "Together these used 1.8 vCPU-hours."]}}